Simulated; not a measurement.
{"formula": "BaAgScS3", "space_group": "Pnma", "property": "point defect", "of": {"defect": "Eu on Ag's site"}, "method": {"name": "r²SCAN supercell at one k-point, searched from several starting structures in PBEsol, corrected for its size, and set against HSE06's band edges", "program": "VASP 6.6.1, with our DFT code for the band edges and the permittivity, and pydefect 0.10.1 for the correction", "known_error": "Levels of a 4f shell weren't checked against measurement, but in r²SCAN Eu's lay 1.1 and 2.9 eV nearer the valence band, in two crystals, than an empirical model of spectra puts them; formation energies were 0.5 eV off for Schottky and Frenkel pairs, nearly all in halides, and a like calculation of neutral oxygen vacancies was 0.8 eV off."}, "notes": ["Charges from +2 to 0 were calculated, in a supercell of 72 atoms whose images lie 10.1 Å apart. There, at one mean-value k-point, away from Γ, VASP relaxed ten defect structures with PBEsol, and then, with r²SCAN, the best at each charge that the defect held. A relaxation stops, often at its first step in the second functional, once it is predicted to gain under 4 meV more in the first or 8 meV in the second, and that gain is counted. One that runs out of steps may have up to 50 meV left. The size correction (after Kumagai and Oba) uses a static permittivity of 13 to 20 by axis.", "Where Eu has a partly filled d or f shell, its levels are less sure, since r²SCAN misplaces such a shell. Spin–orbit coupling is left out, though it is strong in the f shell of Eu.", "Each charge's spin was set by Hund's rule. Only the nearest neighbours are listed, so longer bonds may be left out.", "The remaining notes are on the crystal's structure and ground state.", "r²SCAN puts Cu's and Ag's filled d levels too high, so such a compound's gap is typically 0.6 to 1.1 eV too narrow, and can close."], "caution": "Some of these results are doubtful; see the notes after them.", "structure": {"cell": {"a": 13.721, "b": 4.006, "c": 10.132}, "sites": [["Ag", "4c", 0.0047, 0.25, 0.0959], ["Ba", "4c", 0.2651, 0.25, 0.5464], ["Sc", "4c", 0.4837, 0.25, 0.838], ["S", "4c", 0.1073, 0.25, 0.8612], ["S", "4c", 0.136, 0.25, 0.2666], ["S", "4c", 0.4097, 0.25, 0.0684]], "relaxed_in": "r²SCAN", "starting_structure": "a calculated one from the Open Quantum Materials Database"}, "values": {"host_band_gap_eV": 1.88, "stable_charges": [1, 0], "further_charges_may_be_stable": true, "transition_levels": [{"charges": "+1/0", "above_valence_band_eV": null, "below_conduction_band_eV": null}], "formation_energy_with_fermi_level_at_valence_band_top_eV": {"+1": 2.02, "0": null}, "formation_energy_with_fermi_level_in_mid_gap_eV": 2.96, "growth_for_these_energies": {"favours_the_defect": "most", "chemical_potentials_from_elements_at_0_K_eV": {"Eu": -4.75, "Ag": 0.0}, "in_equilibrium_with": ["the phases into which the crystal would decompose, in its place", "elemental Ag", "solid BaAg₂S₂ from our own calculations", "solid Ba₃Sc₂S₆ from our own calculations", "solid BaAgSc₃S₆ from the Materials Project", "solid Ba₂EuAg₅S₆ (structure by analogy)"]}, "unpaired_electrons": {"+1": 7}}, "ground_state": {"method": "r²SCAN", "program": "our DFT code", "energy_above_hull_meV_per_atom": 22, "magnetic_order": "none"}, "notes_on_the_results": {"notes": ["Aligned by the mean electrostatic potential, HSE06's valence-band top lies 0.40 eV below r²SCAN's, and its conduction-band bottom 0.23 eV above r²SCAN's, whose gap is 1.26 eV with the supercell's settings. Unless it is said below, a deep level stays put while those edges move, so its depth changes by that edge's shift.", "The level (+1/0) isn't given: a further electron may well be held like the one before it, but this method can't show how deeply. It isn't known whether the defect can turn negative.", "At a charge of +1, with seven unpaired electrons and 96% of the atoms' spin on one Eu, it has 4 S at 2.63 to 2.84 Å and 2 Ag at 3.05 Å, where Ag had 4 S at 2.50 to 2.76 Å and 2 Ag at 2.79 Å, and lies 0.4 Å off the site.", "These energies put the crystal 22 meV per atom above its competing phases of other formulas, which is within the functional's error, so it is taken as level with them, which narrows the chemical potentials' range or fixes them.", "These numbers aren't settled, and are only for information. With the Fermi level at the valence-band top, the formation energy came out at 3.87 eV or less at a charge of 0. A bound isn't a run's energy, but that of the next charge with a weakly bound carrier added."]}, "run_times": {"this_property": ["Our DFT code, r²SCAN single point (24 atoms, 20 k-points): 15 s on 4 vCPUs (Intel Xeon).", "Our DFT code, HSE06 single point (24 atoms, 32 k-points): 2.3 min on 32 vCPUs (Intel Xeon).", "Our DFT code, r²SCAN single point with band energies (24 atoms, 63 k-points, bands at 4 k-points): 12 s on 16 vCPUs (Intel Xeon).", "Our DFT code, r²SCAN DFPT Γ-point phonons, permittivity and Born charges with their ground state (24 atoms, 48 k-points, further k-points of its own for the field's response): 4.8 min on 16 vCPUs (Intel Xeon).", "pydefect, finite-size charge corrections, 6 runs: 1 s each on 4 vCPUs (AMD EPYC), summing to 6 s.", "Its runs, timed or not, include those on the perfect crystal, and any on an element, but not those behind its hull of competing phases."]}}